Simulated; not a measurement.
{"formula": "YNi5Si2", "space_group": "Immm", "property": "orbital make-up of the electronic states", "method": {"name": "r²SCAN, with Löwdin's projections of the states", "program": "our DFT code", "known_error": "In our tests on 61 crystals, our DFT code and VASP agreed within 0.05 eV on a centre and 1 point on a share nine times in ten, but another choice of orbitals often changes a share by 10 to 60% of itself, and typically moves a centre by 0.1 eV, or by 0.3 for an early metal's d and 0.7 for a metal's p."}, "notes": ["Our DFT code projects the states on free atoms' orbitals, made orthogonal by Löwdin's method, and our own script averages over energy, so counts and shares are approximate.", "A shell's centre is the mean energy of the middle 80% of its filled states, over all its element's atoms, and its marks are the means around their 10% and 90% points. Its count includes its share of the bonds, so a formally empty shell has one too.", "Energies are from the Fermi level, and states are counted down to −12 eV, or −17 for Y 4d and Si 3p. A shell may have gaps between its marks, so its centre is a mean and needn't be a level. Weight in a distant band can pull a mark far out, and the centre too.", "Densities of states are of both spins, and are converged to about 5%, except beside narrow peaks and in dips. Those at the Fermi level are averaged over about 0.1 eV, so beside a steep edge they take in its tail.", "The rest of the states lies in shells that aren't named, such as most elements' outer s, or in no orbital, as between the atoms. Most metals' empty p shells aren't projected on, so their neighbours' counts and shares take in part of that weight.", "The d shell of Y is wide enough to take in part of the neighbours' states, so its weight in the filled states and at the Fermi level can be too high."], "values": {"filled_shells": {"Y 4d": {"electrons_per_atom": 2.3, "centre_eV": -2.83, "lower_mark_eV": -7.2, "upper_mark_eV": -0.6}, "Ni 3d": {"electrons_per_atom": 8.9, "centre_eV": -2.27, "lower_mark_eV": -4.0, "upper_mark_eV": -1.0}, "Si 3p": {"electrons_per_atom": 3.1, "centre_eV": -4.3, "lower_mark_eV": -6.3, "upper_mark_eV": -1.4}}, "states_at_the_fermi_level_per_eV_per_atom": 0.48, "mean_states_per_eV_per_atom_in_ranges_from_the_fermi_level": {"−1.5 to 0 eV": 1.07, "−0.3 to 0 eV": 0.4, "0 to 0.3 eV": 0.6, "0 to 1.5 eV": 0.51}, "shares_at_the_fermi_level_percent": {"Ni 3d": 66, "Si 3p": 14, "Y 4d": 9, "the rest": 11}, "states_at_the_fermi_level_per_eV_per_atom_of_its_element": {"Y 4d": 0.34, "Ni 3d": 0.51, "Si 3p": 0.28}}, "structure": {"cell": {"a": 3.568, "b": 6.516, "c": 9.016}, "sites": [["Y", "2a", 0, 0, 0], ["Ni", "2d", 0.5, 0, 0.5], ["Ni", "8l", 0, 0.1878, 0.3512], ["Si", "4j", 0.5, 0, 0.255]], "relaxed_in": "r²SCAN", "starting_structure": "a calculated one from the Alexandria database"}, "ground_state": {"method": "r²SCAN", "program": "our DFT code", "energy_above_hull_meV_per_atom": 34, "magnetic_order": "none"}, "notes_on_the_results": {"notes": ["Within 1.5 eV of the Fermi level the density of states, per eV and atom and averaged over about 0.1 eV, is highest (2.28) at the lower end of that range. Within 1.5 eV of the Fermi level it is lowest (0.34) at the upper end of that range."]}, "run_times": {"this_property": ["Our DFT code, r²SCAN single point with density of states (8 atoms, 11×11×11 k-mesh, 21×21×21 k-mesh for the density of states): 50 s on 16 vCPUs (AMD EPYC)."]}}